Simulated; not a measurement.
{"formula": "CuIn3P2S2", "space_group": "P-4m2", "property": "Seebeck coefficient against doping and temperature", "of": {"carriers": "electrons"}, "method": {"name": "Boltzmann equation at a constant relaxation time, on r²SCAN's bands with spin–orbit coupling", "program": "The DFT code and BoltzTraP2 26.3.1", "known_error": "In our tests on 18 doped crystals with gaps under 1 eV in r²SCAN, it missed 76 measured coefficients by 24 μV/K in the median, and nine in ten by under 100. Our checks add no k-points between the lines that a note describes, so a value can occasionally be off by several times what they show, above all where many bands cross near an edge, as in a supercell."}, "notes": ["The undoped values hang on the gap, and the coefficient above all on the assumption that electrons and holes have the same relaxation time. At 300 K they hold only for a perfect crystal, since a real one's defects can outnumber so few carriers.", "Each mass is that of one parabolic band with as many electrons and the same conductivity or Seebeck coefficient. Those are of the electrons alone, and count the undoped crystal's own among them.", "The values without an axis are for grains of all orientations side by side.", "While one sign of carrier conducts, the coefficient depends on how the relaxation time changes with energy, and not on its length. The second set of values has scattering in proportion to the density of states, which in doped crystals missed measurements by more, nearly always falling short, and sometimes had the wrong sign.", "Doping only moves the Fermi level in the static crystal's bands, which is crude at 10²¹ per cm³. Phonon drag and polarons are left out, and whether the crystal can be so doped or so heated isn't calculated.", "The remaining notes are on the crystal's structure and ground state.", "r²SCAN puts Cu's and Ag's filled d levels too high, so such a compound's gap is typically 0.6 to 1.1 eV too narrow, and can close."], "caution": "Some of these results are doubtful; see the notes after them.", "structure": {"cell": {"a": 4.082, "c": 11.261}, "sites": [["Cu", "1a", 0, 0, 0], ["In", "1d", 0, 0, 0.5], ["In", "2f", 0.5, 0.5, 0.2325], ["P", "2g", 0, 0.5, 0.3658], ["S", "2g", 0, 0.5, 0.8981]], "relaxed_in": "r²SCAN", "starting_structure": "a calculated one, made by putting other elements into a structure from the Materials Project or the Crystallography Open Database and relaxing it with the learned potential PET-OMat"}, "values": {"net_doping_per_cm3": [1e+18, 1e+19, 1e+20, 1e+21], "seebeck_coefficient_microvolt_per_K": {"300 K": [-177, -61, null, null], "600 K": [-196, -118, null, null], "900 K": [-146, -142, -75, null]}, "seebeck_coefficient_with_scattering_by_density_of_states_microvolt_per_K": {"300 K": [-119, -19, null, null], "600 K": [-150, -52, null, null], "900 K": [-107, -74, -1, null]}, "seebeck_coefficient_by_axis_microvolt_per_K": {"a": {"300 K": [-178, -62, null, null], "600 K": [-190, -119, null, null], "900 K": [-134, -139, -77, null]}, "c": {"300 K": [-175, -60, null, null], "600 K": [-205, -116, null, null], "900 K": [-166, -145, -71, null]}}, "conductivity_over_relaxation_time_1e18_per_ohm_m_s": {"300 K": [0.3, 2.2, null, null], "600 K": [0.49, 2.1, null, null], "900 K": [1.5, 2.3, 11, null]}, "conductivity_over_relaxation_time_by_axis_1e18_per_ohm_m_s": {"a": {"300 K": [0.28, 2.1, null, null], "600 K": [0.46, 1.9, null, null], "900 K": [1.4, 2.2, 11, null]}, "c": {"300 K": [0.35, 2.5, null, null], "600 K": [0.55, 2.3, null, null], "900 K": [1.6, 2.6, 12, null]}}, "undoped_seebeck_coefficient_microvolt_per_K": {"300 K": -389, "600 K": -195, "900 K": -144}, "undoped_seebeck_coefficient_with_scattering_by_density_of_states_microvolt_per_K": {"300 K": -405, "600 K": -173, "900 K": -111}, "undoped_seebeck_coefficient_by_axis_microvolt_per_K": {"a": {"300 K": -378, "600 K": -183, "900 K": -131}, "c": {"300 K": null, "600 K": -215, "900 K": -168}}, "undoped_conductivity_over_relaxation_time_1e18_per_ohm_m_s": {"300 K": 0.0096, "600 K": 0.37, "900 K": 1.4}, "undoped_conductivity_over_relaxation_time_by_axis_1e18_per_ohm_m_s": {"a": {"300 K": 0.0089, "600 K": 0.35, "900 K": 1.4}, "c": {"300 K": null, "600 K": 0.42, "900 K": 1.5}}, "undoped_carriers_of_each_sign_per_cm3": {"300 K": 2.8e+16, "600 K": 1.4e+18, "900 K": 6.9e+18}, "fermi_level_above_the_conduction_band_bottom_eV": {"300 K": [0.03, 0.17, null, null], "600 K": [0.02, 0.15, null, null], "900 K": [0.08, 0.14, 0.48, null]}, "conductivity_mass_in_electron_masses": {"300 K": [0.093, 0.13, null, null], "600 K": [0.11, 0.14, null, null], "900 K": [0.15, 0.16, 0.25, null]}, "seebeck_mass_in_electron_masses": {"300 K": [0.078, 0.097, null, null], "600 K": [0.091, 0.1, null, null], "900 K": [0.11, 0.12, 0.19, null]}, "highest_power_factor_over_relaxation_time_1e10_W_per_m_K2_s": {"300 K": 1.0, "600 K": 2.9, "900 K": 6.4}, "doping_at_that_power_factor_per_cm3": {"300 K": 2e+18, "600 K": 1e+19, "900 K": 1e+20}, "seebeck_coefficient_at_that_power_factor_microvolt_per_K": {"300 K": -130, "600 K": -116, "900 K": -74}, "with_a_coefficient_of_at_least_100_microvolt_per_K": {"highest_power_factor_over_relaxation_time_1e10_W_per_m_K2_s": {"900 K": 5.7}, "doping_at_that_power_factor_per_cm3": {"900 K": 4e+19}, "seebeck_coefficient_at_that_power_factor_microvolt_per_K": {"900 K": -100}}, "gap_of_these_bands_eV": 0.27}, "ground_state": {"method": "r²SCAN", "program": "dft", "energy_above_hull_meV_per_atom": 15, "magnetic_order": "none"}, "notes_on_the_results": {"notes": ["The undoped crystal's own electrons and holes change the coefficient by 10 μV/K or more up to 10¹⁸ per cm³ at 600 K and up to 10¹⁹ at 900 K, and the second set's often at heavier doping and lower temperature too. Those values hang on the gap, and on giving electrons and holes the same relaxation time. r²SCAN usually makes a gap too narrow. HSE06 gives these bands a gap of 1.02 eV.", "The bands have a gap of 0.27 eV, against a gap of 0.29 eV without spin–orbit coupling.", "Within 0.3 eV of their bottom, the conduction bands have minima at Γ (one valley).", "The sums count the calculated bands' states within 1.2 eV of the band edges, with BoltzTraP2's limit on the Fermi function's argument (fd._FD_XMAX) set to 60. For the second set, our script finds the mean squared velocity at each energy in bins of 0.005 meV, on up to eight randomly shifted k-meshes.", "BoltzTraP2 interpolated the bands from 523 k-points that symmetry leaves distinct, and misses further points near the edges by about 1 meV. The crystal's lattice planes lie up to 11.3 Å apart, so each k-point near a band edge was put on a line of 16 across the zone, at right angles to those planes. As a check, the sums were repeated with lines of half as many, and with a Fourier series that is smoother from one line to the next, and on a coarser mesh of the interpolated bands, each time with other random shifts. That changes the given tables of Seebeck coefficients and conductivities by 4% or less, with a coefficient's size taken as at least 86 μV/K and at most 500. Any that it changes by over 5%, or doesn't give, is null, as is an axis's coefficient wherever its conductivity is. So is any mass or power factor that rests on one, or itself changes by over 10%, or whose best doping isn't settled.", "A Seebeck coefficient is also null where the Fermi level would lie over 0.5 eV beyond the gap, which wasn't calculated.", "The highest power factor is sought among the dopings of 10¹⁷ to 10²¹ per cm³ that give the coefficient the carriers' own sign, and leave the Fermi level within 0.5 eV of the gap. At 900 K it is still rising at one of those limits. At 900 K its coefficient is under 100 μV/K in size, so the carriers' own conduction of heat would leave a poor thermoelectric."]}, "run_times": {"this_property": ["r²SCAN+SOC single point with band energies, 4 runs (8 atoms, 100 k-points): from 13 s (bands at 30 k-points) to 30 s (bands at 66 k-points) on 16 vCPUs (AMD EPYC), summing to 76 s.", "r²SCAN+SOC single point with band energies, 2 runs (8 atoms, 100 k-points): 2.5 min (bands at 197 k-points) and 2.8 min (bands at 196 k-points) on 4 vCPUs (Intel Xeon).", "BoltzTraP2, band interpolation and Boltzmann transport, 4 runs (8 atoms, 8 bands): from 18 s (318 irreducible k-points) to 40 s (523 irreducible k-points) on 4 vCPUs (AMD EPYC), summing to 97 s.", "BoltzTraP2, band interpolation and search for valleys (8 atoms, 8 bands, 136 irreducible k-points): 7 s on 4 vCPUs (Intel Xeon).", "Together these used 48 vCPU-minutes."]}}